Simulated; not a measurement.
{"material": "amorphous SiO₂/largely crystalline HfO₂ with an oxide layer of 75% La and 25% Sm", "family": "dipole layers between amorphous silica and largely crystalline hafnia", "design": {"dopant": "La", "codopant": "Sm", "share": 25}, "added_cations_1e14_per_cm2": {"La": 5.44, "Sm": 1.81}, "method": "Learned potentials made this structure. NEP89 quenched the two films, and PET-MAD relaxed them, and then, with every mass set to 25 u, melted the middle of the stack at 5000 K, held it at 3200 K for 4.5 ps, cooled it to 1400 K in 9 ps and then to 100 K, and relaxed it. r²SCAN in our DFT code at 500 eV (PAW, Γ point, dipole correction) then relaxed it for up to 12 steps, towards 0.12 eV/Å. Atoms tagged 0 stayed where the potentials put them, and those tagged 2 moved as one body. The undoped stacks' and crystalline oxides' values were calculated beforehand in our DFT code, with the same PAW files. A threshold shift is the vacuum step of a blank, which is the same stack with a layer of HfO₂, less this stack's. The learned potential is poor for open 4f shells, so it melted Y in place of Sm, and only the DFT relaxation tells the two apart. There Sm is trivalent, with its 4f electrons held in the core, so their levels are left out of the gap.", "check_against_measurements": "This method missed its check: for six elements, differences between mean shifts were 0.32 V off, where 0.25 was allowed and predicting no change gives 0.44. That supports a large change's direction, and not its size. The other quantities are unchecked. No measured shift was compared for Sm.", "limits": "There is no silicon channel, gate metal or fixed charge, and the layer was put at the interface by hand. The potentials have no explicit long-range electrostatics. PET-MAD's energies favour large dipoles more than r²SCAN's do, so it probably exaggerates differences between layers. The slab's free faces can set its gap. The melt's height is fixed by an assumed volume for each oxide, which the added thickness mostly repeats.", "note": "This is one small glass. Its step scatters from glass to glass by 0.6 to 1.2 V, depending on the layer, so only the mean of many is a prediction. A state's shares are as our DFT code divides it among the atoms, and another division would give other shares.", "caution": "Some of these results are doubtful; see the notes after them.", "zero_of_the_shifts": "The blank only adds HfO₂ to HfO₂, which should shift nothing, yet its vacuum step lies 0.26 ± 0.05 V from that of the stack with no layer, for an unknown cause. So the zero of these shifts is unsure by about that much, and those from the blank were mostly more negative than the measured ones.", "threshold_shift_of_all_cells_V": {"mean": -0.629, "standard_error": 0.072, "cells": 127, "mean_from_the_stack_with_no_layer": -0.373}, "r2SCAN": {"vacuum_step_hafnia_less_silica_eV": -0.662, "slab_gap_eV": 4.231, "highest_filled_state_shares": {"O": 0.96, "Si": 0.0, "Hf": 0.04, "La": 0.0, "Sm": 0.0}, "lowest_empty_state_shares": {"O": 0.53, "Si": 0.03, "Hf": 0.29, "La": 0.14, "Sm": 0.01}, "threshold_shift_V": -0.254, "largest_force_left_eV_per_angstrom": 0.078, "dopants": {"La": {"effective_coordination_number": 4.69, "oxygen_bond_angstrom": 2.393, "share_of_its_oxygens_on_Si": 0.61, "share_of_its_oxygens_on_Hf": 0.39}, "Sm": {"effective_coordination_number": 7.17, "oxygen_bond_angstrom": 2.428, "share_of_its_oxygens_on_Si": 0.15, "share_of_its_oxygens_on_Hf": 0.77}}, "Si_O_Si_bridges": 41, "oxygens_on_one_Si": 14, "O_O_bonds": 0}, "structure_from_the_learned_potentials": {"cell_angstrom": [10.5, 10.5, 30.0], "elements": "O O O O O O O O O O Si O O Si O Si O Si Si Si O O Si O Si Si O O O O O O O O O Si Si Si Si O O O O Si Si Si Si O O O O O O Si O Si Si Si O Si Si O O O Si O O O O O O O O O Hf O O Hf O O O O Hf Hf O Hf Hf O O O O O O O Hf Hf Hf O O O Hf O O O O Hf O O O O O Hf Hf O O O O Hf O O O Hf Hf O O Hf Hf O O O Hf O Hf O O Hf Hf O Hf O Hf O O O La La O Sm O O O La Sm La O O O O La O La O O O", "tags": "11111101011001100110110011000111111010000000110010101101010001010100000021221212222211112112111112211221111222121222221121212211222221111121221111111111111111111111", "positions_angstrom": [[10.446, 3.348, 13.495], [6.361, 8.762, 16.482], [9.01, 10.144, 10.916], [0.897, 0.562, 10.548], [1.038, 5.475, 12.326], [1.648, 2.925, 11.692], [4.453, 9.65, 6.985], [3.813, 7.004, 16.277], [8.537, 1.467, 6.536], [9.4, 6.577, 11.193], [5.763, 8.651, 12.277], [7.376, 3.233, 5.223], [0.946, 4.693, 7.225], [4.511, 0.752, 11.896], [5.744, 0.376, 10.886], [6.876, 3.673, 9.147], [5.668, 2.308, 6.748], [7.657, 2.031, 14.384], [1.846, 1.908, 10.455], [7.638, 4.477, 6.264], [7.524, 4.727, 10.235], [6.996, 2.124, 9.59], [7.037, 1.801, 6.009], [3.736, 7.984, 9.044], [0.011, 2.81, 15.019], [10.178, 10.254, 9.795], [4.227, 7.091, 6.637], [0.634, 2.072, 6.817], [2.06, 8.692, 7.118], [7.174, 9.443, 12.66], [5.872, 7.368, 13.268], [4.436, 5.942, 10.871], [8.104, 1.411, 12.929], [9.606, 9.849, 13.498], [8.092, 6.054, 18.945], [10.15, 5.696, 7.249], [0.072, 6.822, 12.392], [1.544, 3.213, 7.554], [5.978, 0.838, 9.396], [6.539, 0.26, 5.632], [0.088, 8.867, 8.951], [5.784, 6.479, 8.614], [7.687, 3.846, 7.762], [4.573, 2.698, 7.874], [4.309, 5.49, 16.103], [4.877, 7.09, 9.846], [0.469, 8.68, 7.369], [9.09, 5.178, 6.124], [5.762, 8.163, 10.726], [5.279, 3.87, 8.789], [6.933, 0.898, 15.321], [10.352, 9.984, 6.593], [3.188, 1.098, 10.985], [8.51, 10.384, 12.458], [9.738, 0.863, 8.724], [0.5, 3.979, 12.117], [5.798, 6.813, 7.007], [9.104, 5.304, 10.247], [4.536, 1.378, 8.83], [9.944, 0.983, 7.123], [3.575, 8.362, 7.455], [9.71, 6.805, 13.738], [6.461, 5.6, 6.178], [4.777, 1.995, 12.858], [6.073, 9.755, 6.848], [6.728, 3.348, 14.332], [9.519, 5.755, 8.742], [6.605, 8.215, 6.696], [3.15, 3.108, 7.214], [6.627, 10.364, 8.264], [1.504, 2.949, 9.142], [10.481, 7.232, 6.852], [4.517, 1.323, 22.959], [6.982, 3.672, 18.825], [1.015, 8.044, 24.349], [1.012, 9.298, 22.766], [4.488, 6.32, 19.599], [6.264, 5.46, 23.248], [0.537, 3.924, 16.049], [1.017, 6.572, 22.961], [6.263, 4.085, 24.719], [8.011, 9.3, 22.766], [9.764, 5.461, 23.249], [4.516, 2.792, 24.35], [10.366, 3.327, 18.584], [1.506, 4.289, 17.808], [3.094, 1.407, 19.388], [9.788, 5.321, 21.134], [8.014, 6.575, 22.959], [5.819, 0.912, 17.913], [3.055, 10.336, 20.842], [1.018, 4.047, 22.769], [8.682, 6.646, 16.429], [6.668, 0.211, 20.905], [0.935, 6.353, 20.593], [1.002, 9.595, 20.5], [9.791, 1.818, 19.71], [2.766, 1.645, 24.776], [2.764, 4.086, 24.727], [0.746, 1.379, 15.216], [6.604, 1.797, 19.532], [9.76, 1.646, 24.776], [2.766, 6.896, 24.777], [6.184, 5.06, 21.157], [3.536, 0.36, 14.841], [7.89, 9.131, 20.688], [4.37, 4.847, 14.582], [6.264, 9.336, 24.724], [8.015, 1.328, 22.95], [4.515, 6.575, 22.957], [7.842, 8.897, 18.677], [9.762, 0.21, 23.25], [4.296, 4.52, 20.458], [6.263, 6.894, 24.776], [9.764, 6.896, 24.775], [4.521, 9.299, 22.764], [4.512, 4.048, 22.768], [2.764, 0.21, 23.249], [2.625, 5.315, 21.185], [9.671, 0.03, 21.036], [1.014, 1.323, 22.966], [4.282, 8.33, 20.622], [4.516, 8.044, 24.348], [0.675, 9.398, 18.499], [2.765, 9.337, 24.718], [8.014, 2.794, 24.345], [0.715, 10.442, 16.736], [4.792, 2.436, 20.163], [8.015, 4.052, 22.763], [6.269, 1.643, 24.773], [8.014, 8.045, 24.35], [9.763, 4.088, 24.72], [6.267, 0.208, 23.248], [1.192, 1.177, 19.956], [8.919, 2.538, 15.358], [7.402, 10.346, 17.088], [7.966, 4.653, 20.433], [9.293, 9.662, 16.489], [1.014, 2.796, 24.353], [2.585, 0.752, 17.588], [2.765, 5.458, 23.253], [9.76, 9.337, 24.721], [10.059, 7.964, 20.428], [4.573, 8.913, 18.822], [8.0, 4.536, 16.863], [1.562, 9.921, 13.42], [9.895, 4.035, 10.912], [9.638, 7.676, 18.085], [3.318, 4.389, 16.829], [5.841, 5.47, 16.76], [8.319, 2.641, 20.659], [4.52, 2.239, 15.176], [6.147, 7.216, 18.31], [5.46, 5.064, 12.673], [1.016, 8.109, 12.232], [0.884, 6.033, 18.6], [2.698, 3.433, 19.238], [4.459, 9.696, 12.548], [8.187, 8.057, 14.67], [1.527, 9.139, 15.649], [3.938, 9.256, 16.491], [2.241, 7.914, 20.655], [8.446, 1.067, 18.481], [6.313, 7.949, 20.756]]}, "structure_after_r2SCAN": {"cell_angstrom": [10.5, 10.5, 30.0], "elements": "O O O O O O O O O O Si O O Si O Si O Si Si Si O O Si O Si Si O O O O O O O O O Si Si Si Si O O O O Si Si Si Si O O O O O O Si O Si Si Si O Si Si O O O Si O O O O O O O O O Hf O O Hf O O O O Hf Hf O Hf Hf O O O O O O O Hf Hf Hf O O O Hf O O O O Hf O O O O O Hf Hf O O O O Hf O O O Hf Hf O O Hf Hf O O O Hf O Hf O O Hf Hf O Hf O Hf O O O La La O Sm O O O La Sm La O O O O La O La O O O", "tags": "11111101011001100110110011000111111010000000110010101101010001010100000021221212222211112112111112211221111222121222221121212211222221111121221111111111111111111111", "positions_angstrom": [[10.151, 3.142, 13.325], [5.633, 8.593, 16.186], [8.825, 10.091, 10.819], [0.731, 0.569, 10.636], [0.912, 5.358, 12.411], [1.585, 2.876, 11.704], [4.453, 9.65, 6.985], [3.305, 6.734, 16.307], [8.537, 1.467, 6.536], [9.346, 6.514, 11.22], [5.561, 8.537, 12.215], [7.376, 3.233, 5.223], [0.946, 4.693, 7.225], [4.366, 0.643, 11.813], [5.663, 0.335, 10.859], [6.876, 3.673, 9.147], [5.668, 2.308, 6.748], [7.163, 1.938, 14.163], [1.751, 1.878, 10.445], [7.638, 4.477, 6.264], [7.502, 4.733, 10.214], [6.992, 2.12, 9.6], [7.037, 1.801, 6.009], [3.736, 7.984, 9.044], [-0.482, 2.692, 14.873], [10.081, 10.226, 9.796], [4.227, 7.091, 6.637], [0.634, 2.072, 6.817], [2.06, 8.692, 7.118], [6.971, 9.311, 12.581], [5.609, 7.241, 13.188], [4.283, 5.874, 10.77], [7.695, 1.331, 12.737], [9.336, 9.86, 13.402], [7.275, 5.754, 18.738], [10.15, 5.696, 7.249], [-0.013, 6.737, 12.44], [1.544, 3.213, 7.554], [5.978, 0.838, 9.396], [6.539, 0.26, 5.632], [0.088, 8.867, 8.951], [5.784, 6.479, 8.614], [7.687, 3.846, 7.762], [4.573, 2.698, 7.874], [3.595, 5.184, 16.003], [4.821, 7.026, 9.812], [0.469, 8.68, 7.369], [9.09, 5.178, 6.124], [5.707, 8.076, 10.681], [5.279, 3.87, 8.789], [6.388, 0.83, 15.085], [10.352, 9.984, 6.593], [3.08, 1.017, 10.861], [8.242, 10.328, 12.344], [9.738, 0.863, 8.724], [0.373, 3.885, 12.089], [5.798, 6.813, 7.007], [9.073, 5.282, 10.228], [4.536, 1.378, 8.83], [9.944, 0.983, 7.123], [3.575, 8.362, 7.455], [9.615, 6.738, 13.774], [6.461, 5.6, 6.178], [4.549, 1.852, 12.826], [6.073, 9.755, 6.848], [6.325, 3.326, 14.183], [9.519, 5.755, 8.742], [6.605, 8.215, 6.696], [3.15, 3.108, 7.214], [6.627, 10.364, 8.264], [1.504, 2.949, 9.142], [10.481, 7.232, 6.852], [3.564, 1.002, 22.75], [6.166, 3.374, 18.604], [0.062, 7.723, 24.139], [0.059, 8.976, 22.556], [3.548, 6.044, 19.428], [5.311, 5.138, 23.039], [-0.156, 3.905, 15.867], [0.064, 6.251, 22.752], [5.31, 3.763, 24.509], [7.058, 8.978, 22.556], [8.812, 5.14, 23.039], [3.564, 2.471, 24.141], [9.527, 3.038, 18.297], [0.717, 4.063, 17.674], [2.218, 1.12, 19.299], [8.867, 5.035, 20.932], [7.061, 6.254, 22.749], [5.045, 0.708, 17.526], [2.123, 10.066, 20.721], [0.065, 3.725, 22.559], [7.872, 6.342, 16.171], [5.754, -0.07, 20.646], [0.024, 6.095, 20.452], [0.097, 9.335, 20.324], [8.929, 1.571, 19.503], [1.814, 1.323, 24.567], [1.811, 3.764, 24.518], [0.292, 1.314, 15.203], [5.752, 1.508, 19.262], [8.807, 1.325, 24.566], [1.814, 6.575, 24.567], [5.262, 4.761, 20.942], [3.038, 0.242, 14.692], [6.981, 8.856, 20.462], [3.636, 4.615, 14.454], [5.311, 9.015, 24.515], [7.062, 1.006, 22.741], [3.562, 6.253, 22.748], [6.994, 8.671, 18.447], [8.809, -0.111, 23.04], [3.373, 4.232, 20.27], [5.31, 6.572, 24.566], [8.812, 6.574, 24.565], [3.568, 8.978, 22.554], [3.559, 3.726, 22.558], [1.811, -0.111, 23.039], [1.694, 5.027, 20.99], [8.742, -0.24, 20.824], [0.061, 1.001, 22.756], [3.39, 8.009, 20.427], [3.563, 7.722, 24.139], [-0.131, 9.193, 18.316], [1.812, 9.016, 24.508], [7.062, 2.473, 24.135], [0.024, 10.246, 16.559], [3.956, 2.149, 19.918], [7.062, 3.73, 22.553], [5.316, 1.322, 24.564], [7.061, 7.723, 24.14], [8.81, 3.766, 24.511], [5.314, -0.114, 23.039], [0.303, 0.936, 19.817], [8.437, 2.355, 15.128], [6.685, 10.118, 16.806], [7.051, 4.367, 20.234], [8.592, 9.43, 16.26], [0.062, 2.474, 24.144], [1.824, 0.461, 17.493], [1.813, 5.136, 23.044], [8.807, 9.016, 24.512], [9.165, 7.71, 20.243], [3.699, 8.71, 18.676], [7.355, 4.218, 16.705], [1.23, 9.97, 13.274], [9.878, 3.985, 10.803], [8.852, 7.425, 17.88], [2.552, 4.141, 16.721], [5.116, 4.966, 16.59], [7.436, 2.354, 20.449], [4.078, 2.068, 15.16], [5.291, 6.903, 18.028], [4.978, 4.931, 12.703], [0.912, 8.021, 12.22], [0.061, 5.764, 18.462], [1.814, 3.14, 19.116], [4.28, 9.587, 12.428], [7.855, 7.84, 14.454], [0.95, 9.023, 15.484], [3.254, 9.086, 16.379], [1.335, 7.649, 20.474], [7.625, 0.804, 18.259], [5.428, 7.65, 20.534]]}, "notes_on_the_results": {"known_limit": "Where our DFT code holds a lanthanide's 4f shell in the core, it uses pslibrary's PAW files with an added f projector. That projector was set by agreement with VASP, so a repeat in VASP isn't wholly independent. "}, "run_times": ["melt and quench of 2 cells with the learned potential PET-MAD, 64 runs (164 atoms): 2,258 to 6,462 s each on 4 vCPUs (AMD EPYC, Intel Xeon).", "r²SCAN relaxation in our DFT code, 128 runs (164 atoms): 135 to 974 s each on 16 vCPUs (AMD EPYC, Intel Xeon).", "HSE06 single point in our DFT code, 4 runs (164 atoms): 419 to 680 s each on 16 vCPUs (AMD EPYC, Intel Xeon)."]}